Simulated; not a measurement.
{"series": "The ions of PtH₂₋ₙ(acac)ₙ, in the gas", "what_changes": "the number of H ligands that acac replaces, n", "about": "These values are gathered from the members' own records, and the series may have further members that aren't given here. A pair of members is compared in the methods that have both. The methods disagree on it if two put it in opposite orders, each by more than any stated margin, and it's otherwise too close to tell if one is within that margin. Signs are counted likewise. A percentage is null where the mean size is within the margin. Agreement between methods doesn't show that they're right.", "quantities": [{"quantity": "the vertical ionisation energy, in eV", "methods_and_checks": ["Single points in PySCF, in a triple-zeta basis with diffuse functions (quadruple zeta for CCSD(T)), on ωB97X-D3(BJ) structures, with a shared spin–orbit shift and, unless the value is vertical, zero-point energy. A member may never have been made. The check that follows covers only the members that are marked as within it. On 24 measured vertical ionisation energies of transition metals' compounds (d⁰ and d¹⁰ halides and oxides, metallocenes and two carbonyls), ωB97M-V is off by a mean of 0.22 eV (2.3%), which passes the limit of 5% that was set beforehand, as do its trends."], "members": [{"member": "PtH2", "ωB97M-V": 9.07, "PBE0-D3(BJ)": 9.13, "r²SCAN-D4": 9.17, "B2GP-PLYP-D3(BJ)": 9.22, "CCSD(T)": 9.22}, {"member": "Pt(acac)2", "ωB97M-V": 7.69, "PBE0-D3(BJ)": 7.35, "r²SCAN-D4": 7.1, "B2GP-PLYP-D3(BJ)": 7.5}], "agreement": {"margin": 0.05, "all methods": {"on_each_member's_sign": {"agree": 2, "disagree": 0}, "on_each_pair's_order": {"agree": 1, "disagree": 0}}, "PBE0-D3(BJ) against ωB97M-V": {"on_each_member's_sign": {"agree": 2, "disagree": 0}, "on_each_pair's_order": {"agree": 1, "disagree": 0}, "mean_difference": -0.14, "mean_absolute_difference_as_percent_of_the_mean_size": 2.4, "mean_absolute_difference_in_changes_between_members_as_percent_of_their_mean_size": 29.0}, "r²SCAN-D4 against ωB97M-V": {"on_each_member's_sign": {"agree": 2, "disagree": 0}, "on_each_pair's_order": {"agree": 1, "disagree": 0}, "mean_difference": -0.245, "mean_absolute_difference_as_percent_of_the_mean_size": 4.1, "mean_absolute_difference_in_changes_between_members_as_percent_of_their_mean_size": 50.0}, "B2GP-PLYP-D3(BJ) against ωB97M-V": {"on_each_member's_sign": {"agree": 2, "disagree": 0}, "on_each_pair's_order": {"agree": 1, "disagree": 0}, "mean_difference": -0.02, "mean_absolute_difference_as_percent_of_the_mean_size": 2.0, "mean_absolute_difference_in_changes_between_members_as_percent_of_their_mean_size": 24.6}}}, {"quantity": "the adiabatic ionisation energy, in eV", "methods_and_checks": ["Single points in PySCF, in a triple-zeta basis with diffuse functions (quadruple zeta for CCSD(T)), on ωB97X-D3(BJ) structures, with a shared spin–orbit shift and, unless the value is vertical, zero-point energy. A member may never have been made. Each ion has the lowest form that any start reached. Other isomers weren't searched for, and may lie lower. The check that follows covers only the members that are marked as within it. On 23 measured adiabatic ionisation energies of transition metals' compounds (small oxides, carbonyls, Cp compounds and three monofluorides), ωB97M-V is off by a mean of 0.22 eV (2.9%), which passes the limit of 5% that was set beforehand, as do its trends."], "members": [{"member": "PtH2", "ωB97M-V": 9.06, "PBE0-D3(BJ)": 9.12, "r²SCAN-D4": 9.17, "B2GP-PLYP-D3(BJ)": 9.22, "CCSD(T)": 9.22}, {"member": "Pt(acac)2", "ωB97M-V": 7.47, "PBE0-D3(BJ)": 7.15, "r²SCAN-D4": 6.93, "B2GP-PLYP-D3(BJ)": 7.32}], "agreement": {"margin": 0.05, "all methods": {"on_each_member's_sign": {"agree": 2, "disagree": 0}, "on_each_pair's_order": {"agree": 1, "disagree": 0}}, "PBE0-D3(BJ) against ωB97M-V": {"on_each_member's_sign": {"agree": 2, "disagree": 0}, "on_each_pair's_order": {"agree": 1, "disagree": 0}, "mean_difference": -0.13, "mean_absolute_difference_as_percent_of_the_mean_size": 2.3, "mean_absolute_difference_in_changes_between_members_as_percent_of_their_mean_size": 23.9}, "r²SCAN-D4 against ωB97M-V": {"on_each_member's_sign": {"agree": 2, "disagree": 0}, "on_each_pair's_order": {"agree": 1, "disagree": 0}, "mean_difference": -0.215, "mean_absolute_difference_as_percent_of_the_mean_size": 3.9, "mean_absolute_difference_in_changes_between_members_as_percent_of_their_mean_size": 40.9}, "B2GP-PLYP-D3(BJ) against ωB97M-V": {"on_each_member's_sign": {"agree": 2, "disagree": 0}, "on_each_pair's_order": {"agree": 1, "disagree": 0}, "mean_difference": 0.005, "mean_absolute_difference_as_percent_of_the_mean_size": 1.9, "mean_absolute_difference_in_changes_between_members_as_percent_of_their_mean_size": 19.5}}}, {"quantity": "the adiabatic electron affinity, in eV", "methods_and_checks": ["Single points in PySCF, in a triple-zeta basis with diffuse functions (quadruple zeta for CCSD(T)), on ωB97X-D3(BJ) structures, with a shared spin–orbit shift and, unless the value is vertical, zero-point energy. A member may never have been made. Each ion has the lowest form that any start reached. Other isomers weren't searched for, and may lie lower. The check that follows covers only the members that are marked as within it. On 36 measured adiabatic electron affinities of transition metals' compounds (mostly oxides and carbonyls, with only two halides), ωB97M-V is off by a mean of 0.20 eV (9.8%), which passes the limit of 12% that was set beforehand, as do its trends."], "members": [{"member": "PtH2", "ωB97M-V": 0.89, "PBE0-D3(BJ)": 0.9, "r²SCAN-D4": 0.95, "B2GP-PLYP-D3(BJ)": 0.81, "CCSD(T)": 0.84}, {"member": "Pt(acac)2", "ωB97M-V": 0.02, "PBE0-D3(BJ)": 0.16, "r²SCAN-D4": 0.36, "B2GP-PLYP-D3(BJ)": -0.02}], "agreement": {"margin": 0.05, "all methods": {"on_each_member's_sign": {"agree": 1, "disagree": 0, "too_close_to_tell": 1}, "on_each_pair's_order": {"agree": 1, "disagree": 0}}, "PBE0-D3(BJ) against ωB97M-V": {"on_each_member's_sign": {"agree": 1, "disagree": 0, "too_close_to_tell": 1}, "on_each_pair's_order": {"agree": 1, "disagree": 0}, "mean_difference": 0.075, "mean_absolute_difference_as_percent_of_the_mean_size": 16.5, "mean_absolute_difference_in_changes_between_members_as_percent_of_their_mean_size": 14.9}, "r²SCAN-D4 against ωB97M-V": {"on_each_member's_sign": {"agree": 1, "disagree": 0, "too_close_to_tell": 1}, "on_each_pair's_order": {"agree": 1, "disagree": 0}, "mean_difference": 0.2, "mean_absolute_difference_as_percent_of_the_mean_size": 44.0, "mean_absolute_difference_in_changes_between_members_as_percent_of_their_mean_size": 32.2}, "B2GP-PLYP-D3(BJ) against ωB97M-V": {"on_each_member's_sign": {"agree": 1, "disagree": 0, "too_close_to_tell": 1}, "on_each_pair's_order": {"agree": 1, "disagree": 0}, "mean_difference": -0.06, "mean_absolute_difference_as_percent_of_the_mean_size": 13.2, "mean_absolute_difference_in_changes_between_members_as_percent_of_their_mean_size": 4.6}}}, {"quantity": "the peak of the total cross section for ionisation by electrons, in Å²", "methods_and_checks": ["The binary-encounter-Bethe (BEB) model, on PySCF's Hartree–Fock orbitals with its threshold moved to DFT's ionisation energy, or on G₀W₀'s levels from ωB97X-D3(BJ). Both have core potentials beyond Ne. On 1 measured peak cross section of a transition metal's compound, BEB on Hartree–Fock's levels is off by 0.30 Å² (2.0%), but that is too few to judge."], "members": [{"member": "PtH2", "BEB on Hartree–Fock's levels": 7.43, "BEB on G₀W₀'s levels": 8.51}, {"member": "Pt(acac)2", "BEB on Hartree–Fock's levels": 33.3, "BEB on G₀W₀'s levels": 40.2}], "agreement": {"BEB on G₀W₀'s levels against BEB on Hartree–Fock's levels": {"on_each_member's_sign": {"agree": 2, "disagree": 0}, "on_each_pair's_order": {"agree": 1, "disagree": 0}, "mean_difference": 3.99, "mean_absolute_difference_as_percent_of_the_mean_size": 19.6, "mean_absolute_difference_in_changes_between_members_as_percent_of_their_mean_size": 22.5}}}, {"quantity": "the mean static electronic polarisability, in Å³", "methods_and_checks": ["ωB97M-V without its VV10 term, in PySCF, with all electrons in x2c-TZVPPall and diffuse functions. The polarisability is the electronic part alone, from the dipole in small static fields. The check that follows covers only the members that are marked as within it. On 16 measured polarisabilities (of hydrides, halides, three metallocenes and OsO4), ωB97M-V is off by a mean of 0.31 Å³ (3.6%), which passes the limit of 6% that was set beforehand, as do its trends."], "members": [{"member": "PtH2", "ωB97M-V": 5.8}, {"member": "Pt(acac)2", "ωB97M-V": 27.2}]}]}